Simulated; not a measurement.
{"formula": "KNa2YSi6O15", "space_group": "Imma", "property": "point defect", "of": {"defect": "Mg on Na's site"}, "method": {"name": "DD-RSH-CAM supercell at one k-point, with the atoms held where r²SCAN left them after a search in PBEsol, and corrected for its size", "program": "VASP 6.6.1, with our DFT code for the band gap and the permittivities, and pydefect 0.10.1 for the correction", "known_error": "Seventeen donors' levels were 0.19 eV from measured ones on average, but the six deeper than 0.1 eV were 0.4 off and the worst 1.7."}, "notes": ["Charges from +1 to −1 were calculated, in a supercell of 100 atoms whose images lie 10.1 Å apart. There, at one mean-value k-point, away from Γ, VASP relaxed eleven defect structures with PBEsol, and then, with r²SCAN, the best at each charge that the defect held. A relaxation stops, often at its first step in the second functional, once it is predicted to gain under 4 meV more in the first or 8 meV in the second, and that gain is counted. One that runs out of steps may have up to 50 meV left. The size correction (after Kumagai and Oba) uses a static permittivity of 5.8 to 7.6 by axis.", "This Mg has its usual valence at a charge of +1, so at −1 the last electrons may be trapped on the host's atoms beside it, or lie in its own 3s shell. Only the nearest neighbours are listed, so longer bonds may be left out.", "In our tests on nine oxides of Zn, Cd or main-group metals, DD-RSH-CAM's gap was always wider than the measured one, by 0.7 eV on average. So this gap may be too wide, and levels may lie nearer one edge or both than is given.", "The remaining notes are on the crystal's structure and ground state.", "The gap in r²SCAN is typically 20 to 30% too narrow, by our tests."], "caution": "Some of these results are doubtful; see the notes after them.", "structure": {"cell": {"a": 8.567, "b": 14.973, "c": 10.611}, "sites": [["K", "4e", 0, 0.25, 0.1803], ["Na", "8g", 0.25, 0.508, 0.25], ["Y", "4a", 0, 0, 0], ["Si", "8h", 0, 0.15, 0.7154], ["Si", "16j", 0.1722, 0.1456, 0.4686], ["O", "4e", 0, 0.25, 0.7749], ["O", "8h", 0, 0.0724, 0.8163], ["O", "8h", 0, 0.1202, 0.408], ["O", "8i", 0.2043, 0.25, 0.429], ["O", "16j", 0.1526, 0.1391, 0.6218], ["O", "16j", 0.1906, 0.0862, 0.0847]], "relaxed_in": "r²SCAN", "starting_structure": "a calculated one from the Materials Project"}, "values": {"host_band_gap_eV": 9.59, "stable_charges": [1, -1], "further_charges_may_be_stable": true, "transition_levels": [{"charges": "+1/-1", "above_valence_band_eV": 8.83, "below_conduction_band_eV": 0.76}]}, "ground_state": {"method": "r²SCAN", "program": "our DFT code", "energy_above_hull_meV_per_atom": 0, "magnetic_order": "none"}, "notes_on_the_results": {"notes": ["VASP then ran DD-RSH-CAM on three of the defect's structures and on the perfect cell, with the atoms held. Those are the states that were stable in r²SCAN or might become so, and the hybrid hasn't tested any other charge. The valence-band top is the perfect cell's highest level, moved by r²SCAN's step from its k-point to the true top, and the gap of 9.6 eV is DD-RSH-CAM's by our DFT code. DD-RSH-CAM's share of exact exchange falls from 100% at short range to 41% at long range, which is the inverse of the crystal's electronic permittivity, and is half way between at 0.4 Å.", "As the Fermi level rises through the gap, the defect's charge goes from +1 to −1. (+1/−1) lies 8.83 eV above the valence-band top and 0.76 eV below the conduction-band bottom. It takes more than one electron at once (negative U), and there the charge 0 lies 0.53 eV higher.", "Counting from the valence-band top, the study from r²SCAN's energies, in HSE06's gap of 6.7 eV, has (+1/0) at 5.97 eV. That puts (+1/0) 0.74 eV below HSE06's conduction-band bottom. That study's energy at a charge of 0 isn't plain r²SCAN's, whose self-interaction tends to spread a carrier. The trapped electron's energy is taken from its orbital, as calculated in the same structure without that carrier. Not all of that study's levels are settled.", "At a charge of +1, it has 6 O at 2.07 to 2.38 Å, where Na had 6 O at 2.31 to 2.53 Å. At a charge of −1, it has 4 O at 2.08 to 2.67 Å, where Na had 6 O at 2.31 to 2.53 Å (of which 2 O are now 2.89 to 3.15 Å away), and lies 0.3 Å off the site, and one O atom has moved 1.0 Å away from the defect's site.", "At a charge of −1, DD-RSH-CAM leaves a force of 0.8 eV/Å, net of any in the perfect cell, on an atom, so that state might gain up to some tenths of an eV by relaxing. With self-interaction taken out, the study in r²SCAN traps an electron 0.74 eV from the conduction-band bottom, at a charge of 0. Methods can differ by half an eV or more on such a carrier, even on one structure.", "At a charge of −1 the extra electrons spread widely from each of the search's usual starting structures that settled in PBEsol, whose conduction band lies too low. So four distorted starting structures were relaxed again at a k-point where that band lies 0.82 eV higher. The lowest structure that kept those electrons localised was relaxed in r²SCAN at the usual k-point, and kept them there too.", "No starting structure put a second electron into the first one's distortion, so a state with two may lie lower than any here, which would deepen its level or add one."]}, "run_times": {"this_property": ["Our DFT code, r²SCAN DFPT permittivity and Born charges with their ground state (50 atoms, 16 k-points, further k-points of its own for the field's response): 48 s on 16 vCPUs (Intel Xeon).", "Our DFT code, RPA@r²SCAN dielectric matrix at one q-point with its ground state (50 atoms, 1 k-point, 2,839 empty bands, 100 eV screening cutoff): 2.4 min on 16 vCPUs (Intel Xeon).", "Our DFT code, DD-RSH-CAM single point (50 atoms, 16 k-points): 98 s on 32 vCPUs (AMD EPYC).", "Our DFT code, DD-RSH-CAM's screened stand-in single point with band energies (50 atoms, 16 k-points, bands at 2 k-points): 4.2 min on 32 vCPUs (Intel Xeon).", "Our DFT code, r²SCAN single point (50 atoms, 16 k-points): 23 s on 4 vCPUs (AMD EPYC).", "Our DFT code, HSE06 single point with band energies (50 atoms, 16 k-points, bands at 2 k-points): 3.1 min on 32 vCPUs (AMD EPYC).", "Our DFT code, r²SCAN single point with band energies (50 atoms, 36 k-points, bands at 4 k-points): 26 s on 16 vCPUs (AMD EPYC).", "Our DFT code, r²SCAN DFPT Γ-point phonons, permittivity and Born charges with their ground state (50 atoms, 16 k-points, further k-points of its own for the field's response): 2.2 min on 16 vCPUs (AMD EPYC).", "pydefect, finite-size charge corrections, 17 runs: 2 to 3 s each on 4 vCPUs, summing to 45 s.", "Its runs, timed or not, include those on the perfect crystal, and the semilocal search for the defect's structures."]}}